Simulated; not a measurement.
{"subject": "Segregation of Nb to the coincidence interface of Cu(111) with Ru(0001)", "series": ["Guests at the coincidence interface of Cu(111) with Ru(0001), in which the guest changes", "Nb at the interfaces of Cu (fcc), in which the other material or the faces that meet changes"], "method": "Plane-wave PAW r²SCAN, at a cutoff of 450 eV, with no spin–orbit coupling, zero-point energy or entropy. The periodic cell has 139 sites and one guest for every 0.72 nm² of the interface, 9.1 Å from its images. Its size is fixed, and its second interface, whose atoms are held, is 14.7 Å away across the Cu. The learned potential PET-MAD proposed forms at the interface from 25 starts. r²SCAN relaxed 7 of those forms, mostly the likeliest to be lowest. The perfect crystal, in a cell of 108 sites, was searched likewise. The starts had the guest both on sites and in holes, and an atom that it replaces goes to the perfect crystal. A guest beside a vacancy wasn't tried, and a large one may lie lower there. Nor was it tried on the sites of the Ru or inside that, where it may lie lower. Relaxations ran to 0.015 eV/Å, looser than the program's default, on 6 k-points with a Gaussian smearing of 0.25 eV. Each energy is a single point on 35 k-points, at a smearing of 0.15 eV, with a search for lower electronic states, extrapolated to no smearing. In those the program solves a few k-points and interpolates to the rest, which isn't its default, and the search's trials take a coarser mesh. The other cells' meshes are about as dense. The other methods are such single points on r²SCAN's lowest structures, scaled to their own volume of Cu: PBEsol (360 eV, lengths × 0.9964) and RPBE (360 eV, lengths × 1.0269). Neighbours are an element's atoms up to 1.25 times as far as its nearest. A segregation energy is a form's energy less that of the guest's lowest form in the perfect crystal, so a negative one means that the interface binds it. Whether the guest would dissolve or precipitate isn't tested.", "known_errors": "In our tests on 6 cases at interfaces, twice the area moved the lowest segregation energy by 0.04 eV on average (8% of the mean size, and at most 0.11 eV), and the change in the work of separation by 0.07 eV on average (8% of the mean size, and at most 0.18 eV). Harder searches on other potentials found a form over 0.05 eV lower, in the bulk or at the interface, in none of 20 random cases, and on the faces in 4 of 20. None of those tests had a compound wire or SiO2. ", "lab_check": "Too few measurements could be compared to pass or fail our segregation energies at interfaces. Against the only one, a loosely measured enthalpy at Al's interface with Al₂O₃, r²SCAN bound the guest too weakly, by 57% of the measured size.", "clean_interface": {"method": "r²SCAN", "surface_cells_of_wire_and_partner": [13, 12], "angle_between_their_shortest_lattice_vectors_deg": 16.1, "wire_strain_percent": 0, "partner_principal_strains_percent": [-2.7, -2.7], "wire_thickness_A": 14.7, "partner_thickness_A": 8.7, "wire_atoms_in_a_full_layer": 13, "wire_atoms_added_at_the_interface": 0, "wires_outer_layers": [{"atoms": 13, "spacing_from_the_partners_first_layer_A": 2.29}], "pairs_across_the_interface": {"Cu-Ru": {"shortest_A": 2.47, "within_3.34_A": {"pairs_per_nm2": 58.4, "mean_A": 2.85}}}, "work_of_separation_J_m2": 3.27, "work_of_parting_one_layer_within_the_wire_J_m2": 3.22, "found_by": "learned potentials' searches over translations and the number of the wire's atoms, with the lowest forms relaxed in r²SCAN. The orientation and termination were chosen, and the interface was kept sharp."}, "in_the_perfect_crystal": [{"form": "in place of Cu", "r²SCAN": {"site_without_the_guest": {"neighbours": "12 Cu at a mean 2.53 Å", "Voronoi_volume_A3": 11.4}, "guest_to_neighbours_A": {"Cu": [2.59, 2.59, 2.59, 2.59, 2.6, 2.6, 2.6, 2.6, 2.6, 2.6, 2.6, 2.6]}, "guest_Voronoi_volume_A3": 12.4, "largest_move_of_the_host_A": 0.07, "guest_Bader_charge_e": 1.1}}], "at_the_interface": [{"form": "in place of Cu, 1.2 Å from the plane (the roomiest site)", "such_places_per_nm2": 4.17, "r²SCAN": {"site_without_the_guest": {"neighbours": "9 Cu at a mean 2.52 Å and 1 Ru at a mean 2.47 Å", "Voronoi_volume_A3": 12.2}, "guest_off_that_site_A": 0.37, "guest_to_neighbours_A": {"Ru": [2.33], "Cu": [2.6, 2.61, 2.62, 2.63, 2.63, 2.63, 2.7, 2.71, 2.71]}, "guest_Voronoi_volume_A3": 13.6, "largest_move_of_the_host_A": 0.33, "guest_Bader_charge_e": 1.2, "segregation_energy_eV": -1.38}}, {"form": "in place of Cu, 1.1 Å from the plane", "such_places_per_nm2": 4.17, "r²SCAN": {"site_without_the_guest": {"neighbours": "9 Cu at a mean 2.54 Å and 3 Ru at a mean 2.73 Å", "Voronoi_volume_A3": 12.2}, "guest_to_neighbours_A": {"Ru": [2.47, 2.61, 2.68], "Cu": [2.53, 2.6, 2.64, 2.64, 2.65, 2.67, 2.72, 2.76, 2.77]}, "guest_Voronoi_volume_A3": 13.0, "largest_move_of_the_host_A": 0.23, "guest_Bader_charge_e": 1.17, "segregation_energy_eV": -1.27}}, {"form": "in place of Cu, 1.1 Å from the plane", "such_places_per_nm2": 4.17, "r²SCAN": {"site_without_the_guest": {"neighbours": "9 Cu at a mean 2.54 Å and 3 Ru at a mean 2.81 Å", "Voronoi_volume_A3": 12.2}, "guest_to_neighbours_A": {"Ru": [2.44, 2.57, 3.04], "Cu": [2.53, 2.55, 2.59, 2.66, 2.67, 2.67, 2.69, 2.72, 2.74]}, "guest_Voronoi_volume_A3": 13.0, "largest_move_of_the_host_A": 0.23, "guest_Bader_charge_e": 1.17, "segregation_energy_eV": -1.15}}, {"form": "in place of Cu, 1.1 Å from the plane", "such_places_per_nm2": 4.17, "r²SCAN": {"site_without_the_guest": {"neighbours": "9 Cu at a mean 2.53 Å and 3 Ru at a mean 2.80 Å", "Voronoi_volume_A3": 12.2}, "guest_off_that_site_A": 0.39, "guest_to_neighbours_A": {"Ru": [2.36], "Cu": [2.57, 2.58, 2.62, 2.64, 2.64, 2.66, 2.68, 2.68, 2.71]}, "guest_Voronoi_volume_A3": 13.3, "largest_move_of_the_host_A": 0.51, "guest_Bader_charge_e": 1.18, "segregation_energy_eV": -1.15}}, {"form": "in place of Cu, 1.1 Å from the plane", "such_places_per_nm2": 1.39, "r²SCAN": {"site_without_the_guest": {"neighbours": "9 Cu at a mean 2.54 Å and 3 Ru at a mean 2.68 Å", "Voronoi_volume_A3": 12.0}, "guest_to_neighbours_A": {"Ru": [2.57, 2.59, 2.59], "Cu": [2.57, 2.58, 2.58, 2.65, 2.65, 2.66, 2.7, 2.7, 2.7]}, "guest_Voronoi_volume_A3": 12.8, "largest_move_of_the_host_A": 0.13, "guest_Bader_charge_e": 1.15, "segregation_energy_eV": -1.11}}, {"form": "in place of Cu, 3.2 Å from the plane", "such_places_per_nm2": 4.17, "r²SCAN": {"site_without_the_guest": {"neighbours": "12 Cu at a mean 2.54 Å", "Voronoi_volume_A3": 11.5}, "guest_to_neighbours_A": {"Cu": [2.56, 2.58, 2.59, 2.59, 2.59, 2.6, 2.6, 2.62, 2.62, 2.62, 2.62, 2.62]}, "guest_Voronoi_volume_A3": 12.4, "largest_move_of_the_host_A": 0.09, "guest_Bader_charge_e": 1.11, "segregation_energy_eV": -0.33}}, {"form": "in place of Cu, 3.3 Å from the plane (the tightest site)", "such_places_per_nm2": 1.39, "r²SCAN": {"site_without_the_guest": {"neighbours": "12 Cu at a mean 2.52 Å", "Voronoi_volume_A3": 11.3}, "guest_to_neighbours_A": {"Cu": [2.58, 2.58, 2.58, 2.58, 2.59, 2.59, 2.59, 2.59, 2.59, 2.61, 2.61, 2.61]}, "guest_Voronoi_volume_A3": 12.3, "largest_move_of_the_host_A": 0.12, "guest_Bader_charge_e": 1.11, "segregation_energy_eV": -0.18}}], "lowest_form": {"segregation_energy_eV": {"r²SCAN": -1.38, "PBEsol": -1.29, "RPBE": -1.27}, "agreement": "The methods agree on the sign. In r²SCAN, PBEsol and RPBE the interface binds the guest. They span 0.11 eV, or 8% of the largest."}, "cohesion": {"method": "The cell is parted between its two materials by 13 Å of vacuum, with a dipole correction, and relaxed. The change in the work of separation is the guest's energy on the faces less that in its lowest form at the interface (Rice and Wang's measure), so a positive one strengthens it and a negative one embrittles it. This is ideal brittle parting, with no plasticity, and it matters only as far as the guest gathers there. r²SCAN relaxed 5 of the potential's forms on the faces. The two materials stay joined at the cell's second interface.", "lab_check": "This sort missed its lab check, of the sign of a guest's effect on adhesion. With the guest in the lowest form that counted on either face, r²SCAN (in some cases r²SCAN+rVV10) had the right sign in 12 of 13 cases where it lowers a measured adhesion, and in 6 of 11 where it raises one (3 of 11 before we found values on oxides' faces unsound, and stopped counting them). With the guest kept on the wire's face those were 9 of 13 and 9 of 11. Most of the measurements are loose, and a bare face can be far more reactive than a real one.", "doubts": ["Some of these results are doubtful; see the notes after them."], "with_the_guest_on_the_face_of_the_wire": {"form": "in place of Cu, 1.9 Å beneath the outermost plane of the face of Cu", "r²SCAN": {"site_without_the_guest": {"neighbours": "12 Cu at a mean 2.52 Å", "Voronoi_volume_A3": 11.4}, "guest_to_neighbours_A": {"Cu": [2.56, 2.56, 2.56, 2.59, 2.59, 2.59, 2.59, 2.59, 2.59, 2.68, 2.68, 2.68]}, "guest_Voronoi_volume_A3": 12.4, "largest_move_of_the_host_A": 0.21, "guest_Bader_charge_e": 1.13, "change_in_work_function_eV": -0.04, "segregation_energy_eV": -0.33}, "change_in_work_of_separation_eV_per_guest": {"r²SCAN": 1.05, "PBEsol": 0.97, "RPBE": 0.99}, "at_this_coverage": {"r²SCAN": {"J_m2": 0.23, "percent_of_the_clean_work": 7.1}}, "agreement": "The methods agree on the sign. In r²SCAN, PBEsol and RPBE it raises the work of this parting, which isn't the easiest. They span 0.08 eV, or 8% of the largest."}, "with_the_guest_on_the_face_of_the_other_material": {"form": "added, 1.9 Å beyond the outermost plane of the face of Ru", "r²SCAN": {"guest_to_neighbours_A": {"Ru": [2.38, 2.38, 2.38]}, "largest_move_of_the_host_A": 0.13, "guest_Bader_charge_e": 0.88, "change_in_work_function_eV": -1.2, "segregation_energy_eV": -1.0}, "change_in_work_of_separation_eV_per_guest": {"r²SCAN": 0.39, "PBEsol": 0.55, "RPBE": 0.43}, "at_this_coverage": {"r²SCAN": {"J_m2": 0.09, "percent_of_the_clean_work": 2.7}}, "agreement": "The methods agree on the sign. In r²SCAN, PBEsol and RPBE it raises the work of separation of the interface. They span 0.16 eV, or 29% of the largest."}, "notes_on_the_results": {"doubts": ["The clean Cu parts more easily within itself, so this isn't where the joint would break, and its own atoms may also gain by staying on the other face."]}}, "structure": {"about": "The lowest form at the interface, relaxed in r²SCAN, in Å, from the guest outwards. The interface is normal to z.", "cell": [[8.849, 2.189, 0.0], [-6.32, 6.568, 0.0], [0.0, 0.0, 23.36]], "atoms": "Nb 0.00 0.00 0.00; Ru -0.13 0.20 2.31; Cu 1.41 -2.18 -0.18; Cu -1.23 -2.29 -0.15; Cu 2.60 0.19 -0.21; Cu -1.43 2.20 -0.20; Cu -2.62 -0.08 -0.18; Cu 1.15 2.35 -0.24; Cu 0.01 -1.50 -2.24; Cu -1.30 0.73 -2.26; Cu 1.27 0.76 -2.27; Ru 0.46 -2.37 2.13; Ru 2.37 -0.59 2.14; Ru -2.05 -1.58 2.13; Ru 1.80 1.99 2.14; Ru -2.64 0.95 2.13; Ru -0.71 2.75 2.14; Cu -2.50 -1.48 -2.21; Cu 2.53 -1.41 -2.23; Cu -0.06 2.92 -2.25; Cu 3.79 -2.09 -0.11; Cu -3.81 2.17 -0.10; Cu 1.26 -3.66 -2.21; Cu -3.79 0.75 -2.22; Cu 2.53 2.92 -2.24; Cu -1.28 -3.70 -2.21; Cu 3.84 0.77 -2.23; Ru 0.93 -0.92 4.32; Cu -2.58 2.96 -2.22; Cu -1.25 -0.76 -4.29; Cu 0.00 1.43 -4.31; Cu 1.27 -0.75 -4.30; Ru -1.63 -0.17 4.33; Ru 0.30 1.69 4.32; Ru 3.02 -3.11 2.13; Ru -1.37 -4.18 2.14; Cu 5.08 0.03 -0.10; Ru -4.55 -0.92 2.13; Cu -5.14 0.11 -0.12; Ru -0.99 -2.72 4.27; Ru 2.82 0.92 4.25; Cu -2.53 1.45 -4.30; Cu 2.56 1.44 -4.31; Cu 0.00 -2.97 -4.29; Ru -2.23 2.40 4.27; Ru 4.93 -1.28 2.16; Cu 5.05 -1.45 -2.20; Ru 1.55 -3.45 4.26; Ru 3.45 -1.63 4.28; Cu 1.27 3.61 -4.28; Cu -3.76 -0.75 -4.28; Cu -1.27 3.63 -4.29; Cu -2.52 -2.95 -4.27; Cu 2.52 -2.93 -4.28; Cu 3.80 -0.75 -4.28; Ru -5.17 1.64 2.14; Ru -3.50 -1.99 4.28; Ru -4.13 0.56 4.26; Cu 0.02 -0.05 -6.36; Ru -0.13 0.21 6.42; Cu 6.21 -2.19 -0.10; Cu -6.32 2.25 -0.11; Cu -5.04 1.43 -4.29; Cu -2.50 -0.05 -6.35; Cu -1.25 2.15 -6.35; Cu 1.29 2.13 -6.35; Cu -1.24 -2.25 -6.33; Cu 2.55 -0.06 -6.35; Cu 1.27 -2.25 -6.35; Ru 2.39 -0.52 6.42; Ru 0.49 -2.36 6.44; Ru 1.77 2.03 6.42; Ru -2.03 -1.62 6.46; Ru -2.67 0.95 6.44; Ru -0.78 2.77 6.44; Cu -3.78 2.14 -6.36; Ru 5.98 -2.35 4.27; Cu 3.80 -2.24 -6.34; Ru 3.02 -3.07 6.43; Ru -1.41 -4.18 6.44; Ru -4.56 -0.88 6.42; Ru -6.67 1.30 4.25; Cu -5.02 -0.06 -6.35; Cu 5.08 -0.05 -6.33; Ru 4.91 -1.24 6.44; Ru -5.20 1.66 6.42; Cu -1.23 0.67 -8.41; Cu 1.30 0.65 -8.41; Cu 0.02 -1.54 -8.40; Ru 0.93 -0.89 8.54; Ru -1.58 -0.16 8.54; Ru 0.25 1.66 8.54; Cu 0.04 2.84 -8.40; Cu -2.49 -1.54 -8.38; Cu 2.54 -1.55 -8.41; Ru -0.96 -2.74 8.53; Ru 2.80 0.98 8.54; Ru -2.28 2.42 8.56; Cu -6.30 2.12 -6.34; Cu -2.50 2.84 -8.42; Cu 2.58 2.82 -8.40; Cu -3.75 0.65 -8.42; Cu 6.34 -2.24 -6.33; Cu 3.83 0.64 -8.40; Cu -1.22 -3.74 -8.38; Cu 1.29 -3.74 -8.42; Ru 3.43 -1.57 8.54; Ru 1.54 -3.46 8.56; Ru -3.49 -1.93 8.53; Ru -4.13 0.60 8.56; Cu 5.08 -1.55 -8.38; Cu -1.24 -0.79 -10.44; Cu 0.07 1.37 -10.48; Cu 1.28 -0.83 -10.48; Ru 5.92 -2.34 8.53; Cu 0.01 -0.10 10.79; Cu 2.58 1.32 -10.48; Cu -2.48 1.37 -10.50; Cu 0.04 -3.01 -10.45; Ru -6.70 1.29 8.54; Cu -1.13 2.03 10.81; Cu 1.40 2.07 10.79; Cu 2.58 -0.22 10.79; Cu -1.19 3.53 -10.45; Cu 1.37 3.53 -10.43; Cu -2.48 -3.03 -10.39; Cu 1.31 -2.27 10.81; Cu -3.76 -0.86 -10.45; Cu -2.60 -0.15 10.83; Cu 3.81 -0.88 -10.44; Cu 2.56 -3.04 -10.50; Cu -1.28 -2.23 10.93; Cu -3.73 2.04 10.77; Cu -4.99 1.33 -10.49; Cu 3.93 -2.45 10.83; Cu -5.04 -0.20 10.81; Cu 5.07 -0.27 10.93; Cu -6.19 2.16 10.83; Cu 6.52 -2.32 10.93"}, "run_times": ["relaxations with the learned potential PET-MAD, which propose the guest's sites, 3 runs (108 to 139 atoms): 84 to 272 s each on 16 vCPUs (AMD EPYC, Intel Xeon).", "r²SCAN relaxation, 8 runs (108 to 139 atoms): 95 to 1,434 s each on 8 vCPUs (AMD EPYC, Intel Xeon).", "r²SCAN single point, with a search for lower electronic states, in the DFT code, 3 runs (108 to 139 atoms): 354 to 867 s each on 16 vCPUs (AMD EPYC, Intel Xeon).", "PBEsol stresses of the perfect crystal, for its lattice, in the DFT code (1 atoms): 4 s on 16 vCPUs (AMD EPYC).", "PBEsol single point, with a search for lower electronic states, in the DFT code, 2 runs (108 atoms): 319 to 632 s each on 8 vCPUs (AMD EPYC, AMD EPYC 9755).", "RPBE stresses of the perfect crystal, for its lattice, in the DFT code (1 atoms): 5 s on 16 vCPUs (AMD EPYC).", "RPBE single point, with a search for lower electronic states, in the DFT code, 2 runs (108 atoms): 466 to 696 s each on 8 vCPUs (AMD EPYC, Intel Xeon).", "r²SCAN relaxation, 7 runs (139 atoms): 395 to 1,257 s each on 16 vCPUs (AMD EPYC 9755, Intel Xeon, Intel Xeon 6975P-C).", "r²SCAN single point, with a search for lower electronic states, in the DFT code, 7 runs (139 atoms): 368 to 909 s each on 32 vCPUs (AMD EPYC, Intel Xeon).", "PBEsol single point, with a search for lower electronic states, in the DFT code, 5 runs (139 to 140 atoms): 26 to 36 s each on one H100.", "RPBE single point, with a search for lower electronic states, in the DFT code, 4 runs (139 to 140 atoms): 28 to 43 s each on one H100.", "RPBE single point, with a search for lower electronic states, in the DFT code, 2 runs (139 atoms): 28 to 43 s each on one H200.", "r²SCAN relaxation, 6 runs (139 to 140 atoms): 17 to 39 s each on one H100.", "r²SCAN single point, with a search for lower electronic states, in the DFT code, 4 runs (139 to 140 atoms): 48 to 81 s each on one H100.", "PBEsol single point, with a search for lower electronic states, in the DFT code (139 atoms): 40 s on one H200."]}